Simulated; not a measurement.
{"formula": "Sr3Pt2Cu4", "space_group": "C2/m", "property": "electric field gradients and quadrupole couplings", "method": {"name": "r²SCAN", "program": "dft", "known_error": "These runs use's own PAW data, which differ from the ground state's."}, "notes": ["The gradients are for atoms at rest. Vzz is the tensor's principal value of largest size. A coupling is the size of eQVzz/h, for the isotope's tabulated quadrupole moment Q (Stone, IAEA, INDC(NDS)-0833, 2021). A site's number counts its element's sites in the structure's order.", "Spin–orbit coupling is left out, which can move the gradients at and beside Pt. In our tests it moved some heavy elements' by next to nothing, and Bi's in Bi₂Se₃ by over half.", "We haven't compared a gradient at Pt with measurement, so the known error doesn't cover it."], "structure": {"cell": {"a": 11.213, "b": 4.272, "c": 8.515, "beta": 101.81}, "sites": [["Sr", "2a", 0, 0, 0], ["Sr", "4i", 0.3297, 0, 0.3376], ["Pt", "4i", 0.3913, 0, 0.7237], ["Cu", "4i", 0.0506, 0, 0.3895], ["Cu", "4i", 0.2768, 0, 0.9457]], "relaxed_in": "r²SCAN", "starting_structure": "a calculated one from the Alexandria database"}, "values": {"sites": {"Sr1": {"Vzz_1e21_V_per_m2": -4.6, "asymmetry": 0.54, "isotope": "87Sr", "quadrupole_coupling_size_MHz": 34.0, "highest_NQR_line_MHz": 5.52}, "Sr2": {"Vzz_1e21_V_per_m2": -4.5, "asymmetry": 0.07, "isotope": "87Sr", "quadrupole_coupling_size_MHz": 33.2, "highest_NQR_line_MHz": 5.53}, "Pt": {"Vzz_1e21_V_per_m2": 16.2, "asymmetry": 0.02, "Vzz_axis": "at 89° to its shortest bond (to Cu)"}, "Cu1": {"Vzz_1e21_V_per_m2": 5.19, "asymmetry": 0.37, "isotope": "63Cu", "quadrupole_coupling_size_MHz": 27.6, "highest_NQR_line_MHz": 14.1}, "Cu2": {"Vzz_1e21_V_per_m2": 4.96, "asymmetry": 0.52, "isotope": "63Cu", "quadrupole_coupling_size_MHz": 26.4, "highest_NQR_line_MHz": 13.8}}}, "ground_state": {"method": "r²SCAN", "program": "dft", "energy_above_hull_meV_per_atom": 55, "magnetic_order": "none"}, "notes_on_the_results": {"notes": ["By Löwdin's projections in the DFT code, Pt's d orbitals hold 9.26 electrons, and dxy + dx²−y² − (dxz + dyz)/2 − dz² is −0.06, with z along the axis of Vzz. These counts move charge from anions to cations, so they compare only between sites with like neighbours, and to about 0.03 electron. A positive imbalance makes Vzz more positive, but uneven p orbitals, which aren't counted, often outweigh it.", "The gradient at Pt is what is left of large parts that cancel.", "At Sr1, Sr2, Cu1 and Cu2, a coarser mesh of k-points may change the gradient by up to a quarter, or by 0.04 × 10²¹ V/m² where it is small."]}, "run_times": {"this_property": ["r²SCAN single point with electric field gradients (9 atoms, 2,304 k-points): 43 s on 16 vCPUs (Intel Xeon).", "r²SCAN single point with electric field gradients on a coarser k-mesh as a check (9 atoms, 1,080 k-points): 92 s on 4 vCPUs (Intel Xeon).", "r²SCAN single point (9 atoms, 480 k-points): 21 s on 16 vCPUs (AMD EPYC).", "Together these used 23 vCPU-minutes."]}}